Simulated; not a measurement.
{"title": "The residual resistivity of Al3Sc (L12) with Zn on sites of Al, 12.0 for each 100 of all its sites, which is 16% of its Al sites", "composition, at.%": {"Sc": 25.0, "Al": 63.0, "Zn": 12.0}, "the perfect crystal": "Al3Sc (L12), Pm-3m (221)", "series": ["The residual resistivity of Al3Sc (L12) with Zn on sites of Al", "The residual resistivity of Al3Sc (L12) with defects, about 12 for each 100 of all the crystal's sites", "The residual resistivity of aluminides with Zn on sites of Al, about 12 for each 100 of all the crystal's sites"], "method": "The Kubo–Greenwood formula, summed by our own script on the levels and velocities of plane-wave PAW DFT in VASP 6.6.1, in r²SCAN, PBEsol and LDA, all on structures that PBEsol relaxed at 400 eV on 2×2×2 k-points. Each method has one self-consistent run on each cell, on 8 other inequivalent k-points, at 400 eV, with a Gaussian smearing of 0.1 eV and the PBE PAW datasets Al, Sc_sv and Zn. The runs have no spin, and no moments were tried. A periodic cell conducts perfectly by itself, so each one's conductivity, as a mean over directions, was summed with an added scattering rate η of 0.1 to 0.5 eV (a Lorentzian's half width), and fitted to 1/(ρ + aη) + cη. The result is the cells' mean ρ, and the extrapolation is our own. The atoms are at rest, so it leaves out phonons, as well as grain boundaries, surfaces, spin–orbit coupling and localisation beyond the cell.", "structures found by": "Three supercells of different shapes each had 52 Sc and 156 Al sites. In each, 25 random Al atoms were replaced by Zn. Each cell was shaken and relaxed on the learned potential PET-MAD, and PBEsol then relaxed its atoms and its cell. The disorder is frozen in, and wasn't annealed. We didn't calculate whether the crystal would hold so much, or would hold it in this form, so a real film may instead have other defects, clusters or a second phase.", "our tests": "We compared about 680 of our results with about 3 defects for each 100 sites, in PBEsol, with the dilute limit by another method and program, which they needn't match exactly. In hosts with ample carriers, about 530 defects with no spin gave a median of 0.99 times that limit, with four fifths between 0.78 and 1.22 times, and all between 0.3 and 2.5. Another 70 weak scatterers, whose limit is under 5 µΩ·cm, gave 0.8 to 2.3 times, and 34 that were run with spin 0.2 to 1.9. In semimetals and other hosts with few carriers, 46 gave 0.1 to 3.3 times. That leaves out the cases that we call unresolved and ten whose guests lay in another place, and no larger amount was compared. The functionals share these errors, so their spread is no bound on them.", "lab check": "This method narrowly passed its lab check on crystals. r²SCAN (or PBEsol, for three with moments) was off by a factor of 1.32 on average, where our limit for passing is 1.35, against the measured residual resistivities of 21 crystals with 2 to 26% of vacancies or solutes. It gave 0.6 to 1.3 times the measured value, but 3.5 times for one nitride whose perfect crystal is unstable. It put in the right order all ten pairs that differ only in amount, and whose measured values differ by over 20%. None had interstitials or exchanged atoms, and none was of NiAl, TiN, Ru, Mo, Rh or Ir.", "results": {"r²SCAN": {"the residual resistivity, in µΩ·cm": 12.4, "the same from each cell alone, µΩ·cm": [11.0, 13.4, 12.7], "the same from η of 0.2 to 0.6 eV, µΩ·cm": 14.2, "the same for the perfect crystal, which should give zero, µΩ·cm": 0.2, "states at the Fermi level, per eV and atom": 0.31, "the perfect crystal's states there": 0.29}, "PBEsol": {"the residual resistivity, in µΩ·cm": 12.2, "the same from each cell alone, µΩ·cm": [10.8, 13.0, 12.6], "the same from η of 0.2 to 0.6 eV, µΩ·cm": 14.2, "the same for the perfect crystal, which should give zero, µΩ·cm": 0.3, "states at the Fermi level, per eV and atom": 0.33, "the perfect crystal's states there": 0.31}, "LDA": {"the residual resistivity, in µΩ·cm": 12.0, "the same from each cell alone, µΩ·cm": [10.7, 13.0, 12.4], "the same from η of 0.2 to 0.6 eV, µΩ·cm": 14.1, "the same for the perfect crystal, which should give zero, µΩ·cm": 0.3, "states at the Fermi level, per eV and atom": 0.34, "the perfect crystal's states there": 0.31}}, "the methods' range, as % of their mean": 3, "the resistivity over the number of defects for each 100 of all the sites, µΩ·cm": {"r²SCAN": 1.0, "PBEsol": 1.0, "LDA": 1.0}, "each element's rough share of the states at the Fermi level within the atoms' spheres, in r²SCAN, %": {"Sc": 69, "Al": 22, "Zn": 9}, "the relaxed cells, in PBEsol": {"density, g/cm³": 3.59, "the perfect crystal's density, g/cm³": 3.09, "swelling over the perfect crystal with as many sites, % by volume (unsure by 0.5 points or more)": -1.4, "the largest principal strain of any cell against the perfect crystal, at equal volumes, % (unsure by up to 2 points)": 0.1, "rms move of the atoms from their sites, Å": 0.03, "shortest and typical distance from an atom of the first element to the nearest of the second, Å": {"Zn–Zn": [2.82, 2.86], "Zn–Sc": [2.85, 2.87], "Zn–Al": [2.79, 2.83], "Sc–Sc": [4.01, 4.03], "Sc–Al": [2.83, 2.86], "Al–Al": [2.82, 2.85]}}, "the first cell": {"vectors, Å": [[0.0, 8.111, -12.166], [0.0, 12.167, 8.112], [16.252, 0.001, 0.0]], "atoms, Å": [["Al", 16.24, 10.14, -10.12], ["Al", 2.03, 8.09, -10.13], ["Al", 2.03, 2.02, 0.0], ["Al", 0.01, 6.09, -2.01], ["Al", 2.05, 4.1, -2.01], ["Al", 2.05, 6.08, -4.05], ["Al", 0.03, 6.11, 2.02], ["Al", 2.03, 4.07, 2.01], ["Al", 16.25, 10.14, -6.08], ["Al", 2.05, 8.14, -6.08], ["Al", 2.04, 10.14, -8.1], ["Al", 2.03, 8.11, -2.03], ["Al", 16.23, 10.1, 2.05], ["Al", 2.01, 10.12, 0.01], ["Al", 16.25, 10.16, 6.08], ["Al", 2.03, 16.22, -6.08], ["Al", 2.02, 10.14, 4.06], ["Al", 16.25, 14.2, -6.08], ["Al", 2.05, 12.13, -6.07], ["Al", 2.04, 6.1, 4.06], ["Al", 2.0, 12.14, -2.04], ["Al", 2.02, 14.18, -4.03], ["Al", 0.01, 14.21, 2.02], ["Al", 2.02, 12.16, 2.04], ["Al", 2.01, 14.21, -0.01], ["Al", 0.02, 2.01, -2.03], ["Al", 2.03, 14.2, 4.06], ["Al", 16.25, 18.24, -2.03], ["Al", 2.02, 16.22, -2.01], ["Al", 2.02, 18.27, -4.08], ["Al", 0.06, 6.07, -6.1], ["Al", 4.06, 10.14, -10.13], ["Al", 6.1, 8.11, -10.14], ["Al", 6.1, 2.02, -0.01], ["Al", 6.08, 4.07, -2.03], ["Al", 6.08, 6.08, -4.06], ["Al", 4.02, 6.11, 2.0], ["Al", 6.09, 4.06, 2.03], ["Al", 6.07, 6.09, -0.01], ["Al", 6.08, 8.12, -6.08], ["Al", 6.07, 10.15, -8.09], ["Al", 4.05, 10.15, -2.05], ["Al", 6.08, 8.1, -2.03], ["Al", 6.07, 10.16, -4.05], ["Al", 4.04, 10.12, 2.03], ["Al", 6.08, 8.12, 2.02], ["Al", 6.09, 10.16, -0.02], ["Al", 4.05, 10.15, 6.08], ["Al", 6.12, 16.18, -6.06], ["Al", 6.09, 10.13, 4.06], ["Al", 4.07, 14.18, -6.06], ["Al", 6.1, 12.19, -6.06], ["Al", 6.11, 14.2, -8.1], ["Al", 4.1, 14.17, -2.04], ["Al", 4.04, 14.2, 2.02], ["Al", 6.09, 12.17, 2.01], ["Al", 6.1, 14.17, -0.01], ["Al", 4.04, 2.02, -2.03], ["Al", 6.09, 12.16, 6.08], ["Al", 6.1, 14.19, 4.06], ["Al", 4.04, 18.24, -2.02], ["Al", 6.1, 16.21, -2.05], ["Al", 6.1, 18.24, -4.05], ["Al", 4.02, 6.07, -6.1], ["Al", 6.09, 16.22, 2.02], ["Al", 6.1, 6.08, -8.12], ["Al", 8.12, 10.14, -10.14], ["Al", 10.16, 8.09, -10.12], ["Al", 10.16, 2.03, 0.02], ["Al", 8.13, 6.09, -2.03], ["Al", 10.16, 4.05, -2.05], ["Al", 10.16, 6.1, -4.06], ["Al", 8.13, 6.09, 2.03], ["Al", 10.16, 4.06, 2.04], ["Al", 10.16, 6.08, -0.01], ["Al", 8.14, 10.13, -6.08], ["Al", 10.17, 10.12, -8.09], ["Al", 8.12, 10.15, -2.03], ["Al", 10.15, 8.12, -2.04], ["Al", 10.16, 10.13, -4.07], ["Al", 8.12, 10.15, 2.02], ["Al", 10.18, 8.13, 2.03], ["Al", 10.17, 10.15, 0.01], ["Al", 8.14, 10.11, 6.08], ["Al", 10.2, 10.13, 4.08], ["Al", 10.14, 12.21, -6.06], ["Al", 10.13, 14.22, -8.07], ["Al", 8.1, 14.17, -2.07], ["Al", 10.17, 12.2, -2.05], ["Al", 8.15, 14.19, 2.04], ["Al", 10.18, 12.16, 2.05], ["Al", 10.18, 14.2, -0.02], ["Al", 8.14, 2.03, -2.05], ["Al", 10.18, 12.18, 6.07], ["Al", 8.16, 18.24, -2.01], ["Al", 10.18, 16.19, -2.04], ["Al", 10.19, 18.23, -4.1], ["Al", 8.16, 6.1, -6.1], ["Al", 10.16, 16.22, 2.02], ["Al", 12.21, 10.14, -10.12], ["Al", 14.22, 8.11, -10.14], ["Al", 14.22, 2.02, -0.01], ["Al", 12.2, 6.08, -2.03], ["Al", 14.22, 4.06, -2.03], ["Al", 14.23, 6.09, -4.07], ["Al", 12.2, 6.1, 2.03], ["Al", 14.23, 4.04, 2.05], ["Al", 14.23, 6.1, 0.03], ["Al", 12.19, 10.13, -6.1], ["Al", 14.22, 8.12, -6.1], ["Al", 12.19, 10.15, -2.02], ["Al", 14.24, 8.13, -2.02], ["Al", 14.25, 10.14, -4.04], ["Al", 14.22, 10.13, 0.02], ["Al", 14.19, 16.3, -6.08], ["Al", 12.16, 14.22, -6.05], ["Al", 14.22, 12.16, -6.1], ["Al", 14.22, 6.1, 4.05], ["Al", 14.24, 12.18, -2.02], ["Al", 14.21, 14.2, -4.03], ["Al", 12.18, 14.19, 2.03], ["Al", 14.21, 12.13, 2.04], ["Al", 14.22, 14.19, -0.02], ["Al", 12.17, 2.02, -2.04], ["Al", 14.21, 12.1, 6.08], ["Al", 14.22, 14.19, 4.06], ["Al", 12.19, 18.24, -2.04], ["Al", 14.22, 16.21, -2.04], ["Al", 12.15, 6.1, -6.1], ["Al", 14.23, 4.06, -6.08], ["Al", 14.22, 6.09, -8.1], ["Sc", 16.25, 8.12, -12.16], ["Sc", 0.0, 4.06, -4.04], ["Sc", 16.24, 4.05, 0.0], ["Sc", 0.0, 8.11, -8.11], ["Sc", 0.0, 8.09, -4.07], ["Sc", 16.25, 8.11, -0.01], ["Sc", 16.25, 8.11, 4.08], ["Sc", 0.02, 12.18, -8.11], ["Sc", 16.24, 12.18, -4.07], ["Sc", 16.25, 12.16, 0.03], ["Sc", 16.25, 12.17, 4.04], ["Sc", 0.0, 16.22, -4.07], ["Sc", 16.23, 16.22, -0.01], ["Sc", 4.07, 8.11, -12.16], ["Sc", 4.07, 4.05, -4.06], ["Sc", 4.07, 4.04, 0.01], ["Sc", 4.07, 8.11, -8.12], ["Sc", 4.06, 8.11, -4.06], ["Sc", 4.07, 8.13, -0.01], ["Sc", 4.07, 8.1, 4.07], ["Sc", 4.06, 12.19, -8.12], ["Sc", 4.05, 12.17, -4.05], ["Sc", 4.03, 12.16, 0.0], ["Sc", 4.07, 12.17, 4.04], ["Sc", 4.05, 16.23, -4.05], ["Sc", 4.08, 16.21, -0.01], ["Sc", 8.14, 20.26, -4.06], ["Sc", 8.12, 4.07, -4.06], ["Sc", 8.12, 4.06, 0.0], ["Sc", 8.11, 8.12, -8.11], ["Sc", 8.11, 8.12, -4.05], ["Sc", 8.12, 8.11, 0.0], ["Sc", 8.12, 8.13, 4.03], ["Sc", 8.13, 12.16, -8.11], ["Sc", 8.13, 12.14, -4.06], ["Sc", 8.15, 12.17, 0.0], ["Sc", 8.13, 12.15, 4.06], ["Sc", 8.13, 16.24, -4.04], ["Sc", 8.12, 16.2, -0.01], ["Sc", 12.18, 8.12, -12.16], ["Sc", 12.2, 4.06, -4.07], ["Sc", 12.2, 4.06, 0.0], ["Sc", 12.2, 8.1, -8.12], ["Sc", 12.21, 8.12, -4.05], ["Sc", 12.19, 8.11, -0.02], ["Sc", 12.19, 8.1, 4.06], ["Sc", 12.17, 12.19, -8.1], ["Sc", 12.21, 12.15, -4.07], ["Sc", 12.19, 12.17, 0.0], ["Sc", 12.19, 12.18, 4.05], ["Sc", 12.2, 16.22, -4.05], ["Sc", 12.2, 16.22, 0.0], ["Zn", 2.04, 6.1, -0.01], ["Zn", 16.25, 10.14, -2.03], ["Zn", 2.02, 10.14, -4.06], ["Zn", 2.02, 8.11, 2.03], ["Zn", 0.0, 14.18, -2.03], ["Zn", 2.03, 12.17, 6.08], ["Zn", 2.03, 16.22, 2.02], ["Zn", 2.03, 6.07, -8.11], ["Zn", 4.05, 6.08, -2.02], ["Zn", 4.06, 10.15, -6.08], ["Zn", 6.09, 12.17, -2.03], ["Zn", 6.11, 14.19, -4.06], ["Zn", 10.16, 8.11, -6.09], ["Zn", 10.16, 16.21, -6.07], ["Zn", 8.13, 14.2, -6.06], ["Zn", 10.15, 14.2, -4.06], ["Zn", 10.16, 14.2, 4.05], ["Zn", 10.16, 6.08, -8.11], ["Zn", 14.22, 10.15, -8.11], ["Zn", 12.21, 10.13, 2.05], ["Zn", 14.22, 8.13, 2.04], ["Zn", 12.19, 10.13, 6.07], ["Zn", 14.2, 10.13, 4.04], ["Zn", 12.19, 14.19, -2.04], ["Zn", 14.21, 18.25, -4.04]]}, "run_times": ["relaxations with the learned potential PET-MAD, and not DFT, 4 runs (208 atoms): 18 to 47 s each on 4 vCPUs (AMD EPYC, Intel Xeon).", "PBEsol relaxation, in VASP, 4 runs (208 atoms): 578 to 1,736 s each on 32 vCPUs (AMD EPYC, Intel Xeon).", "r²SCAN single point with optical matrix elements, in VASP, 6 runs (208 atoms): 1,644 to 3,577 s each on 32 vCPUs (AMD EPYC, Intel Xeon).", "PBEsol single point with optical matrix elements, in VASP, 6 runs (208 atoms): 1,026 to 2,334 s each on 32 vCPUs (AMD EPYC, Intel Xeon).", "LDA single point with optical matrix elements, in VASP, 6 runs (208 atoms): 1,323 to 2,737 s each on 32 vCPUs (AMD EPYC, Intel Xeon)."]}